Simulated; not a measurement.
{"formula": "TiCoGe", "space_group": "P-62m", "property": "magnetic ordering temperature, exchange couplings and magnons", "method": {"name": "r²SCAN linear response, with a classical Monte Carlo", "program": "The DFT code and UppASD 6.0.2"}, "notes": ["The spins are turned slightly, with all the electrons free to relax, and the energy is mapped on E = −Σ J e·e over pairs of unit vectors, so a positive J favours parallel spins.", "The Curie–Weiss temperature is much rougher than an ordering temperature, and can have the wrong sign where couplings compete.", "A coupling's neighbours are the number of such pairs that an atom of its first site has, on average.", "An element's sites are numbered as they come in the structure.", "The remaining notes are on the crystal's structure and ground state.", "A crystal with this formula and space group has been made, but this one began from another, predicted structure, and needn't have the same arrangement of atoms.", "r²SCAN puts the magnetic metals Cr, Fe and Co too low in energy beside many of their compounds, so one that has been made can seem unstable, most of all where that element is among its competing phases.", "r²SCAN can give a metal moments that are too large, or that the real one lacks, and can choose the wrong order."], "caution": "Some of these results are doubtful; see the notes after them.", "structure": {"cell": {"a": 6.656, "c": 3.164}, "sites": [["Ti", "3f", 0.3844, 0, 0], ["Co", "1a", 0, 0, 0], ["Co", "2d", "1/3", "2/3", 0.5], ["Ge", "3g", 0.7252, 0, 0.5]], "relaxed_in": "r²SCAN", "starting_structure": "a calculated one from the Open Quantum Materials Database"}, "values": {"neel_temperature_K": 218, "mean_field_temperature_K": 373, "curie_weiss_temperature_K": -52, "model_keeps_the_order": true, "magnon_bandwidth_meV": 415, "fastest_magnon_speed_km_per_s": 49, "mean_spins_with_what_they_induce_μB": {"Co2": 0.83}, "chief_couplings": [{"pair": "Co2–Co2", "distance_Å": 3.16, "neighbours": 2, "spins": "parallel", "J_meV": 31.9}, {"pair": "Co2–Co2", "distance_Å": 3.84, "neighbours": 3, "spins": "opposed", "J_meV": -9.2}, {"pair": "Co2–Co2", "distance_Å": 4.98, "neighbours": 6, "spins": "opposed", "J_meV": -4.4}, {"pair": "Co2–Co2", "distance_Å": 6.33, "neighbours": 2, "spins": "parallel", "J_meV": -8.5}, {"pair": "Co2–Co2", "distance_Å": 6.66, "neighbours": 6, "spins": "parallel", "J_meV": -0.6}, {"pair": "Co2–Co2", "distance_Å": 7.37, "neighbours": 12, "spins": "parallel", "J_meV": -0.23}, {"pair": "Co2–Co2", "distance_Å": 9.49, "neighbours": 2, "spins": "parallel", "J_meV": -1.7}]}, "ground_state": {"method": "r²SCAN", "program": "dft", "energy_above_hull_meV_per_atom": 61, "magnetic_order": "antiferromagnetic"}, "notes_on_the_results": {"notes": ["In this calculation it is a metal.", "All of one atom's couplings add up to: Co2 +96.4 meV. In such a sum each counts as positive where it favours this order. The model fades them out between 12 and 24 Å, and each sum is of the faded ones, though the chief couplings are given whole. In the model, parallel spins lie 55 meV per spin above this order, with the structure held.", "In the model this order is stable against every small turn, so no spiral, canting or other order lies lower.", "Moments this small change their size as they turn, which the model leaves out, so the temperatures may be wrong by a factor of two or more.", "The magnons are from linear spin-wave theory without anisotropy. The long waves' speed in the slowest direction couldn't be settled. The higher magnons would be broadened by the electrons' spin flips. The model holds these small moments at a fixed size, so its magnons may be far off.", "The response is on a k-mesh of 1,024 points, with a smearing of 0.1 eV.", "A metal's distant couplings converge slowly. In our test on 142 metals of up to 16 atoms, by the force theorem, a k-mesh 1.5 times as fine, with the couplings faded out by 36 Å, changed the mean-field temperature by a median 1%. It changed those stiffnesses and magnon speeds that we would give as values by a median 3%, and one in ten by over 14%, and it reversed the order's stability against small turns in 9 of the metals.", "The remaining notes are on the crystal's structure and ground state.", "The crystal lies 61 meV per atom above another structure of this formula, one built by analogy with a form of TiMnGe, in space group Ima2."]}, "run_times": {"this_property": ["r²SCAN single point (9 atoms, 144 k-points, spin-polarised, light settings): 10 s on 4 vCPUs (AMD EPYC).", "r²SCAN single point with exchange couplings (9 atoms, 1,024 k-points, spin-polarised): 27 min on 8 vCPUs (Intel Xeon).", "UppASD, classical Heisenberg Monte Carlo temperature scan with the model's ground state and spin waves (2 spins and 974 couplings per cell, supercells of some thousands of spins): 4.3 min on 2 vCPUs (Intel Xeon).", "Together these used 3.8 vCPU-hours."]}}